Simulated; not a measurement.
{"formula": "CdSnO3", "space_group": "R-3", "property": "relaxed structure and formation energy", "method": {"name": "r²SCAN", "program": "dft", "known_error": "On oxides and halides in our tests, it missed measured formation enthalpies by 0.07 eV per atom and volumes by 1% on average. Its competing phases and elements may have used any of our builds. Put on one zero, their energies agreed within 0.13 meV per atom in nine of ten, but about one magnetic run in fifty ended in another state."}, "notes": ["A learned potential took the relaxation's first steps, and DFT finished it. No distortion of lower symmetry was looked for, except any that an order of spins or orbitals brings, so the crystal may be unstable against one.", "The values with spin–orbit coupling rest on a further run, with no atom moved. All the others leave it out.", "The hull is built from a list of measured and predicted phases of these elements, in the same method. Most of those were relaxed by a learned potential and then loosely by DFT, which in a few left the potential's cell as it was.", "The formation energy is relative to hcp Cd, grey Sn and O₂ molecules.", "The gap of an oxide of Zn, Cd, In or tetravalent Sn in r²SCAN is often half the real one."], "values": {"formation_energy_eV_per_atom": -1.644, "energy_above_hull_meV_per_atom": 1, "cohesive_energy_eV_per_atom": 4.21, "band_gap_eV": 1.8, "gap_is_direct": false, "least_direct_gap_eV": 1.9, "density_g_per_cm3": 7.13, "volume_Å3_per_atom": 13.0, "magnetic_order": "none", "formation_energy_with_spin_orbit_eV_per_atom": -1.638, "band_gap_with_spin_orbit_eV": 1.8, "least_direct_gap_with_spin_orbit_eV": 1.9, "dimensions_of_bonding": 3, "is_polar": false, "nearest_neighbours_Å": {"Sn–O": 2.05, "Cd–O": 2.23}, "neighbours": {"Cd": "6 O (3 at 2.23 and 3 at 2.46 Å) [CdO₆ octahedron, uneven bonds, angles 70 to 106°]", "Sn": "6 O (3 at 2.05 and 3 at 2.11 Å) [SnO₆ octahedron, angles 80 to 100°]", "O": "2 Sn at 2.05 and 2.11 Å and 2 Cd at 2.23 and 2.46 Å"}, "shortest_distances_of_other_pairs_Å": {"Cd–Sn": 3.18, "Sn–Sn": 3.18, "Cd–Cd": 3.31}, "lowest_mixture_of_other_formulas": [{"formula": "Cd2SnO4", "space_group": "Pbam", "share_of_atoms": 0.7, "formation_energy_eV_per_atom": -1.549, "structure_is_from": "the Materials Project"}, {"formula": "SnO2", "space_group": "P4_2/mnm", "share_of_atoms": 0.3, "formation_energy_eV_per_atom": -1.869, "structure_is_from": "the Materials Project"}], "energy_above_that_mixture_meV_per_atom": 1}, "measured": ["Measured: band gap 3.07 eV (ilmenite).", "Measured on CdSnO3 (perovskite type, Pnma): density 7.615 g/cm³ (X-ray cell volume)."], "structure": {"cell": {"a": 5.476, "c": 15.021}, "sites": [["Cd", "6c", 0, 0, 0.1343], ["Sn", "6c", 0, 0, 0.3458], ["O", "18f", 0.0202, 0.3847, 0.9235]], "relaxed_in": "r²SCAN", "before_relaxation": {"source": "a calculated one from the Materials Project", "space_group": "R-3", "cell": {"a": 5.493, "c": 15.044}, "sites": [["Cd", "6c", 0, 0, 0.1343], ["Sn", "6c", 0, 0, 0.3459], ["O", "18f", 0.0203, 0.3852, 0.9235]]}}, "notes_on_the_results": {"notes": ["Through its 6 O, Cd shares a face with 1 Sn, edges with 3 Cd, and corners with 9 Sn. Through its 6 O, Sn shares a face with 1 Cd, edges with 3 Sn, and corners with 9 Cd.", "Another structure of this formula, one from the Materials Project in space group Pnma, lies 8 meV per atom above the crystal.", "The relaxed crystal is itself among the listed phases, one from the Materials Project, and the Materials Project or the COD lists a sample in its space group.", "No moments survive from a start with parallel spins.", "The band gap is indirect, from a point near k = (0.22, −0.06, 0.43) to Γ. The least direct gap lies at Γ. Here k is in the reciprocal axes of the conventional cell."]}, "run_times": {"relaxation_and_ground_state": ["r²SCAN single point, 3 runs (10 atoms): from 3 s (4×4×4 k-mesh) to 25 s (7×7×7 k-mesh) on 4 vCPUs, summing to 42 s.", "r²SCAN relaxation (10 atoms, 81 k-points, 4 steps): 3 s on 16 vCPUs (AMD EPYC).", "r²SCAN single point with band energies, 2 runs (10 atoms, 81 k-points): 6 s (bands at 41 k-points) and 7 s (bands at 89 k-points) on 4 vCPUs (AMD EPYC).", "r²SCAN+SOC single point with band energies (10 atoms, 4×4×4 k-mesh, bands at 10 k-points): 7 s on 16 vCPUs (AMD EPYC).", "Together these used 6.3 vCPU-minutes."]}}